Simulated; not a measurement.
{"formula": "Ta5Ga2Sb", "space_group": "Fmmm", "property": "electric field gradients and quadrupole couplings", "method": {"name": "r²SCAN", "program": "dft", "known_error": "In our tests on 74 crystals, 83 quadrupole couplings of various elements lay typically 10% from the measured ones, and within 25% four times in five, though small ones can be far off."}, "notes": ["The gradients are for atoms at rest. Vzz is the tensor's principal value of largest size. A coupling is the size of eQVzz/h, for the isotope's tabulated quadrupole moment Q (Stone, IAEA, INDC(NDS)-0833, 2021). A site's number counts its element's sites in the structure's order.", "Spin–orbit coupling is left out, which can move the gradients at and beside Ta and Sb. In our tests it moved some heavy elements' by next to nothing, and Bi's in Bi₂Se₃ by over half."], "caution": "Some of these results are doubtful; see the notes after them.", "structure": {"cell": {"a": 5.159, "b": 14.564, "c": 14.728}, "sites": [["Ta", "8g", 0.2475, 0, 0], ["Ta", "16m", 0, 0.1052, 0.1714], ["Ta", "16m", 0, 0.181, 0.3992], ["Ga", "8f", 0.25, 0.25, 0.25], ["Ga", "8h", 0, 0.1653, 0], ["Sb", "8i", 0, 0, 0.3309]], "relaxed_in": "r²SCAN", "starting_structure": "a guess, made by putting other elements into another crystal's structure, and relaxing or resizing it with learned potentials"}, "values": {"sites": {"Ta1": {"Vzz_1e21_V_per_m2": 10.7, "asymmetry": 0.9, "isotope": "181Ta", "quadrupole_coupling_size_MHz": 823, "highest_NQR_line_MHz": 161}, "Ta2": {"Vzz_1e21_V_per_m2": -8.27, "asymmetry": 0.69, "isotope": "181Ta", "quadrupole_coupling_size_MHz": 634, "highest_NQR_line_MHz": 129}, "Ta3": {"Vzz_1e21_V_per_m2": 8.56, "asymmetry": 0.93, "isotope": "181Ta", "quadrupole_coupling_size_MHz": 656, "highest_NQR_line_MHz": 127}, "Ga1": {"Vzz_1e21_V_per_m2": 4.47, "asymmetry": 0.16, "isotope": "69Ga", "quadrupole_coupling_size_MHz": 18.5, "highest_NQR_line_MHz": 9.29}, "Ga2": {"Vzz_1e21_V_per_m2": 7.07, "asymmetry": 0.03, "isotope": "69Ga", "quadrupole_coupling_size_MHz": 29.2, "highest_NQR_line_MHz": 14.6}, "Sb": {"Vzz_1e21_V_per_m2": 12.7, "asymmetry": 0.44, "Vzz_axis": "along a", "isotope": "121Sb", "quadrupole_coupling_size_MHz": 167, "highest_NQR_line_MHz": 48.5}}}, "ground_state": {"method": "r²SCAN", "program": "dft", "energy_above_hull_meV_per_atom": 29, "magnetic_order": "none"}, "notes_on_the_results": {"notes": ["By Löwdin's projections, Sb's p orbital along the axis of Vzz holds 1.12 electrons, and the two across it 1.19 each on average. These counts move charge from anions to cations, so they compare only between sites with like neighbours, and to about 0.03 electron. In our tests an imbalance of under 0.2 electron followed the gradient poorly.", "At Ta1, Ta2, Ta3, Ga1 and Ga2, a coarser mesh of k-points may change the gradient by up to a quarter, or by 0.04 × 10²¹ V/m² where it is small.", "Where the asymmetry is near 1, Vzz's sign and axis say little."]}, "run_times": {"this_property": ["r²SCAN single point with electric field gradients, 2 runs (16 atoms): 16 s (320 k-points) and 22 s (648 k-points) on 16 vCPUs.", "r²SCAN single point (16 atoms, 320 k-points): 19 s on 16 vCPUs (AMD EPYC).", "Together these used 15 vCPU-minutes."]}}